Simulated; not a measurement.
{"formula": "Sc3NiRh2In3", "space_group": "P-62m", "property": "Bader charges", "method": {"name": "r²SCAN, with Bader's analysis of the density", "program": "our DFT code", "known_error": "In our tests on over 100 crystals, our DFT code's and VASP's mean charges of an element differed by 0.01 e in the median, and by about 0.3 e at most, in perchlorates, where our DFT code's match a calculation with all the electrons."}, "notes": ["A Bader charge is not an oxidation state: in a salt it's usually smaller, and in an alloy it also counts how the atoms share the space.", "Our own script averages the atoms' charges, and gives any maximum of the density on a bond between two like atoms of a non-metal or metalloid to those atoms.", "Electrons between the atoms, as in an electride, count as an atom's unless the density has a maximum there."], "values": {"mean_charges_e": {"Sc": 1.56, "Ni": -0.88, "Rh": -1.63, "In": -0.18}, "mean_basin_volumes_Å3": {"Sc": 11.3, "Ni": 16.6, "Rh": 25.0, "In": 21.4}}, "structure": {"cell": {"a": 7.458, "c": 3.422}, "sites": [["Sc", "3f", 0.4048, 0, 0], ["Ni", "1a", 0, 0, 0], ["Rh", "2d", "1/3", "2/3", 0.5], ["In", "3g", 0.7401, 0, 0.5]], "relaxed_in": "r²SCAN", "starting_structure": "a calculated one from the Alexandria database"}, "ground_state": {"method": "r²SCAN", "program": "our DFT code", "energy_above_hull_meV_per_atom": 32, "magnetic_order": "none"}, "run_times": {"this_property": ["Our DFT code, r²SCAN single point with Bader charges (9 atoms, 735 k-points): 34 s on 4 vCPUs (AMD EPYC)."]}}